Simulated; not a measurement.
{"formula": "Ni2P", "space_group": "P-62m", "property": "relaxed structure and ground state", "method": {"name": "revPBE", "program": "dft", "in_general": "The crystal is relaxed with density functional theory in a plane-wave PAW code, using revPBE, a GGA functional, with spin. DFT starts from a learned potential's guess (PET-MAD or PET-OMat) where that lies near the starting structure, and from the starting structure too where the guess goes far. A few collinear magnetic orders are tried wherever a moment survives, and the relaxation keeps the starting symmetry unless such an order lowers it. All this is at 0 K, for perfectly ordered crystals, without zero-point energy, spin–orbit coupling, a Hubbard U or long-range dispersion forces."}, "values": {"volume_Å3_per_atom": 11.39, "density_g_per_cm3": 7.21, "formation_energy_eV_per_atom": -0.456, "band_gap_eV": 0.0, "magnetic_order": "none"}, "structure": {"cell": {"a": 5.904, "c": 3.397}, "sites": [["Ni", "3f", 0.3986, 0, 0], ["Ni", "3g", 0.7403, 0, 0.5], ["P", "1a", 0, 0, 0], ["P", "2d", "1/3", "2/3", 0.5]], "relaxed_in": "revPBE", "starting_structure": "a measured one from the Crystallography Open Database", "before_relaxation": {"space_group": "P-62m", "cell": {"a": 5.859, "c": 3.382}, "sites": [["Ni", "3f", 0.4043, 0, 0], ["Ni", "3g", 0.7425, 0, 0.5], ["P", "1a", 0, 0, 0], ["P", "2d", "1/3", "2/3", 0.5]]}}, "measured": ["Measured at an unlisted temperature: a = 5.859 Å and c = 3.382 Å (Arkiv foer Kemi 23, 335, 1965; COD 1537576). The relaxed volume is 2.0% larger. In the measured cell, the relaxed fractional coordinates put every atom within 0.04 Å of its measured place."], "notes_on_the_results": {"notes": ["Relaxed Ni₂P: space group P-62m, 9 atoms in the primitive cell, 11.39 Å³ per atom, 7.21 g/cm³", "Neighbours: Ni1 has 5 P (1 at 2.35 and 4 at 2.48 Å) and 6 Ni (2 at 2.64 and 4 at 2.68 Å). Ni2 has 4 P (2 at 2.22 and 2 at 2.29 Å) and 8 Ni (2 at 2.64, 2 at 2.66 and 4 at 2.68 Å) [NiP₄ tetrahedron, angles 96 to 115°]. P1 has 9 Ni (6 at 2.29 and 3 at 2.35 Å) [PNi₉ tricapped trigonal prism]. P2 has 9 Ni (3 at 2.22 and 6 at 2.48 Å) [PNi₉ tricapped trigonal prism].", "Formation energy: −0.456 eV per atom, from ferromagnetic fcc Ni (space group Fm-3m) and black P (space group Cmce; measured enthalpies usually start from red P or else from white P, which lies higher).", "Magnetism: no moments. No lower state came from starting with parallel or opposed spins.", "Band gap (revPBE): none, so it is a metal. The density of states at the Fermi level, averaged over about 0.1 eV, is 0.73 per eV per atom."]}, "run_times": {"this_calculation": ["revPBE single point, 12 runs: from 5 s (9 atoms, 396 k-points, light settings) to 25 s (18 atoms, 198 k-points, spin-polarised, light settings) on 4 vCPUs (AMD EPYC), summing to 2.1 min.", "revPBE relaxation (9 atoms, 539 k-points, 6 steps): 13 s on 4 vCPUs (AMD EPYC).", "revPBE single point with band energies (9 atoms, 588 k-points, bands at 184 k-points): 14 s on 4 vCPUs (AMD EPYC).", "Together these used 10 vCPU-minutes."]}}